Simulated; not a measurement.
{"formula": "RbSb", "space_group": "P2_12_12_1", "property": "spin–orbit splittings at the band edges", "method": {"name": "r²SCAN with spin–orbit coupling", "program": "dft", "known_error": "In our tests on 11 semiconductors with no atom heavier than tellurium, r²SCAN's split-off energies were typically 5% under the measured ones (in Carrier and Wei, arXiv:cond-mat/0403409), while its gaps are usually too narrow, and its spin splittings have had only one test against measurement (Sakano et al., arXiv:1205.3005)."}, "notes": ["The bands, and so the gap, were made self-consistent with spin–orbit coupling, with no atom moved.", "Coordinates of k are in the reciprocal axes of the conventional cell.", "The remaining notes are on the crystal's structure and ground state.", "Without spin–orbit coupling, a narrow gap in r²SCAN+rVV10 of a compound of Sb, Te, Hg or Tl can be too wide as well as too narrow."], "values": {"r²SCAN_gap_without_the_coupling_eV": 0.86, "r²SCAN_gap_with_the_coupling_eV": 0.83, "valence_top_at": "near k = (0, 0.08, 0)", "conduction_bottom_at": "near k = (0, 0.04, 0)", "valence_spin_splitting_meV": 14, "valence_spin_splitting_coefficient_α_eV_Å": 0.47, "conduction_spin_splitting_meV": 17, "conduction_spin_splitting_coefficient_α_eV_Å": 0.24}, "measured": ["Measured: band gap 0.88 eV."], "structure": {"cell": {"a": 7.188, "b": 7.288, "c": 12.781}, "sites": [["Rb", "4a", 0.0909, 0.101, 0.4177], ["Rb", "4a", 0.1756, 0.3388, 0.7844], ["Sb", "4a", 0.0891, 0.554, 0.533], ["Sb", "4a", 0.177, 0.1694, 0.1214]], "relaxed_in": "r²SCAN+rVV10", "starting_structure": "a measured one from the Crystallography Open Database"}, "ground_state": {"method": "r²SCAN+rVV10", "program": "dft", "energy_above_hull_meV_per_atom": 0, "magnetic_order": "none"}, "notes_on_the_results": {"notes": ["Without the coupling, neither edge is a threefold level that lies clear of the other bands, so no split-off energy is given.", "Spins at the valence edge: the band's two branches lie 14 meV apart. The edge lies 0.072 Å⁻¹ from Γ, where time reversal makes them meet, and 4.2 meV higher than the band there. Near Γ they part by 2αk, with a linear coefficient α of 0.47 eV Å along [1 0 0], 0.11 along [0 1 0], and 0.06 at right angles to both. The edge's offset is partly in a direction with less splitting, and parts the levels only as 0.016 Å⁻¹ would at the largest α. The spins keep mostly to one axis, along [1 0 0]. Their component along it makes up 93% of their squared length, with each direction of k weighted by its splitting squared. Rashba's pattern makes up 0% of the spins' squared length, with the same weights.", "Spins at the conduction edge: the band's two branches lie 17 meV apart. The edge lies 0.036 Å⁻¹ from Γ, where time reversal makes them meet, and 3.7 meV lower than the band there. Near Γ they part by 2αk, with a linear coefficient α of 0.24 eV Å across [0 0 1] and next to nothing along it. The spins point towards the point or away from it, in a radial pattern. Their component along any one axis makes up at most 53% of their squared length, with each direction of k weighted by its splitting squared. Rashba's pattern makes up 0% of the spins' squared length, with the same weights."]}, "run_times": {"this_property": ["r²SCAN single point, 2 runs (16 atoms): 29 s (18 k-points) and 45 s (72 k-points) on 4 vCPUs (Intel Xeon).", "r²SCAN single point with band energies (16 atoms, 36 k-points, bands at 72 k-points): 59 s on 16 vCPUs (Intel Xeon).", "r²SCAN single point with band energies (16 atoms, 36 k-points, bands at 4 k-points): 30 s on 4 vCPUs (Intel Xeon).", "r²SCAN+SOC single point with band energies (16 atoms, 24 k-points, with a search for the band edges over many further k-points): 2.0 min on 16 vCPUs (AMD EPYC).", "Together these used 55 vCPU-minutes."]}}